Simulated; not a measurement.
{"formula": "GeTe", "space_group": "R3m", "property": "a dopant's or impurity's charge states, levels and formation energy", "of": {"defect": "Mg on Ge's site"}, "series": ["Guests on Ge's site in GeTe (R3m)", "Mg on Ge's site in different crystals"], "results": {"r²SCAN+rVV10": {"method": {"name": "r²SCAN+rVV10 supercell at one k-point, searched from several starting structures in PBEsol, corrected for its size, and set against HSE06's band edges, with the energies of the states that are stable or nearly so from a larger supercell of 100 atoms at four k-points", "program": "VASP 6.6.1 for the supercells and the alignment of the band edges, and our DFT code for the host's permittivities, gap in HSE06 and competing phases, with our own scripts for the search, the relaxations and the size correction", "known_error": "As it's run here, against 16 measured levels of s and p elements on a site (12 in Si or Ge), this method was 0.09 eV off on average, or 7% of the gap (34% at worst), where guessing mid-gap is 31% off. That passed our mark. It gave no value for 2 more. For impurities of all sorts it missed our pass mark in Ge, since it lacked over a fifth of the levels and it often mistook the change from one guest to another: 29 levels were 24% of the gap off on average, and mostly too high. The tests of the method as it's run here weren't blind: the calculation, and our rules for which values count, were refined after results on those cases had been seen, though nothing was fitted to them. Formation energies were checked only for 8 interstitial 3d metals in Si, and were 0.43 eV (16%) from measured ones on average, and mostly too low.", "formation_energies": "They are VASP's, all shifted by under 0.01 eV, which is our DFT code's difference from it on single points at a charge of 0, each with its own elements. That is because VASP's PAW files here are lighter."}, "values": {"host_band_gap_in_HSE06_eV": 0.72, "stable_charges": [0], "transition_levels": [], "formation_energy_with_fermi_level_at_valence_band_top_eV": {"0": 0.38}, "formation_energy_with_fermi_level_in_mid_gap_eV": 0.38, "growth_for_these_energies": {"favours_the_defect": "most", "chemical_potentials_from_elements_at_0_K_eV": {"Mg": -1.98, "Ge": 0.0}, "in_equilibrium_with": ["elemental Ge", "solid MgTe₂ from the Materials Project"]}}, "bader_charges": {"method": "Bader's partition of r²SCAN+rVV10's density in our DFT code, on VASP's structures and spins, in units of e. They are usually much smaller than formal charges.", "by_the_cell's_charge": {"0": {"guest": 1.6, "atom_that_it_replaces": 0.39, "nearest_neighbours": [{"element": "Te", "count": 6, "mean_charge": -0.61, "in_the_perfect_crystal": -0.39}]}}}, "second_code": {"method": "Our DFT code repeated the stable states in r²SCAN+rVV10 as single points on VASP's structures and spins, with its own PAW files and its own energies of the elements. It then searched each for a lower electronic state, with the spin free and the atoms held. The structures, the band edges, any change in a larger supercell and any hydrogen-like estimate are taken from the first calculation, so those aren't checked.", "formation_energy_from_the_elements_in_mid_gap": {"VASP_eV": -1.59, "dft_eV": -1.6, "difference_as_percent": -0.1}, "search_by_charge": {"0": "It found no state more than 0.05 eV lower."}}}, "HSE06": {"method": {"name": "HSE06 supercell at one k-point, with the atoms relaxed from where r²SCAN+rVV10 left them after a search in PBEsol, and corrected for its size, with r²SCAN+rVV10's changes of energy in a larger supercell of 100 atoms at four k-points", "program": "Our DFT code, after the semilocal runs in VASP 6.6.1, with our own scripts for the search, the relaxations and the size correction", "known_error": "As it's run here, against 18 measured levels of s and p elements on a site (13 in Si or Ge), this method was 0.08 eV off on average, or 9% of the gap (36% at worst), and mostly too high, where guessing mid-gap is 32% off. That passed our mark. For impurities of all sorts it missed our pass mark in Ge, since it lacked over a fifth of the levels and it often mistook the change from one guest to another: 30 levels were 24% of the gap off on average, and mostly too high. The tests of the method as it's run here weren't blind: the calculation, and our rules for which values count, were refined after results on those cases had been seen, though nothing was fitted to them."}, "values": {"host_band_gap_eV": 0.72, "stable_charges": [0], "transition_levels": []}}, "DD-RSH-CAM": {"method": {"name": "DD-RSH-CAM supercell at one k-point, with the atoms relaxed from where r²SCAN+rVV10 left them after a search in PBEsol, and corrected for its size, with r²SCAN+rVV10's changes of energy in a larger supercell of 100 atoms at four k-points", "program": "Our DFT code, after the semilocal runs in VASP 6.6.1, with our own scripts for the search, the relaxations and the size correction", "known_error": "As it's run here, against 16 measured levels of s and p elements on a site (13 in Si or Ge), this method was 0.10 eV off on average, or 10% of the gap (42% at worst), and mostly too high, where guessing mid-gap is 31% off. That passed our mark. It gave no value for 2 more. For impurities of all sorts it missed our pass mark in Ge, since it lacked over a fifth of the levels and it often mistook the change from one guest to another: 30 levels were 23% of the gap off on average, and mostly too high. The tests of the method as it's run here weren't blind: the calculation, and our rules for which values count, were refined after results on those cases had been seen, though nothing was fitted to them."}, "values": {"host_band_gap_eV": 0.54, "stable_charges": [0], "transition_levels": []}}}, "formation_energy_from_the_elements_in_mid_gap": {"about": "The guest comes from its element at 0 K, and any atom that it replaces returns to its own, so no compound limits their chemical potentials. The Fermi level is in the middle of HSE06's gap, and each method has its own lowest charge there. The elements have r²SCAN's structures and magnetic orders in each method, but for weak moments and moves worth under 0.05 eV, and any change that r²SCAN found in a larger supercell is added in each. Unless it's noted otherwise, the r²SCAN and rev-vdW-DF2 values are VASP's, shifted by our DFT code's difference from it on single points in r²SCAN. The HSE06 value comes from the same code and supercells as its levels, with no dispersion forces. The rev-vdW-DF2 value comes from single points in VASP on r²SCAN's structures and spins, at each charge within 0.5 eV of the lowest in r²SCAN. HSE06's and rev-vdW-DF2's formation energies haven't been checked against measurements.", "r²SCAN+rVV10": {"program": "VASP, shifted towards our DFT code", "charge": 0, "energy_eV": -1.6}, "HSE06": {"program": "our DFT code", "charge": 0, "energy_eV": -1.56, "by_charge_with_fermi_level_at_valence_band_top_eV": {"0": -1.56}}, "rev-vdW-DF2": {"program": "VASP, shifted towards our DFT code", "charge": 0, "energy_eV": -1.23}, "agreement": {"on_the_sign": "they agree", "spread_eV": 0.37, "spread_as_percent_of_the_mean_size": 25}}, "explaining_quantities": {"about": "These are for the first supercell, and the charges that came out stable, except those whose energy is only an estimate. Each functional relaxes from the last one's structure, and stops once it's predicted to gain under 8 meV more (16 in r²SCAN, after its first step), so distances may be a few hundredths of an Å off its own minimum, or still the last one's. One k-point can split bonds that should be equal, by as much as 6% for a soft centre in a narrow gap, and so a splitting of that size doesn't show a real distortion. A guest's move off its site may be false too. Orbitals are Kohn–Sham ones at the supercell's one k-point, which misses the band edges, and count from that functional's own valence-band top with no correction for the cell's charge, so they aren't transition levels. The nearest atoms needn't all be bonded.", "host_band_edges_on_r²SCAN+rVV10's_structure_with_the_mean_potentials_aligned": {"r²SCAN+rVV10": {"valence_band_top_eV": 0.0, "conduction_band_bottom_eV": 0.52}, "HSE06": {"valence_band_top_eV": -0.11, "conduction_band_bottom_eV": 0.61}}, "host_static_permittivity_in_r²SCAN_principal_values": [39.2, 105.8, 105.8], "r²SCAN+rVV10": {"moments_and_shares": "within VASP's atomic spheres", "nearest_atoms_of_the_replaced_atom_Å": {"Te": [2.8, 2.86, 2.86, 3.17, 3.18, 3.23]}, "by_charge": {"0": {"no_atom_moved_in_this_functional": true, "nearest_atoms_Å": {"Te": [2.88, 2.9, 2.9, 3.1, 3.13, 3.13]}, "guest_off_its_site_Å": 0.11, "largest_move_of_a_host_atom_Å": 0.07, "the_cell's_moment_μB": 0, "highest_filled_orbital": {"eV": -0.43, "percent_on_the_guest": 0}, "lowest_empty_orbital": {"eV": 0.77, "percent_on_the_guest": 5}}}}, "HSE06": {"moments_and_shares": "Hirshfeld's and Voronoi's, in our DFT code", "nearest_atoms_of_the_replaced_atom_Å": {"Te": [2.8, 2.86, 2.86, 3.18, 3.18, 3.23]}, "by_charge": {"0": {"nearest_atoms_Å": {"Te": [2.87, 2.89, 2.89, 3.09, 3.12, 3.12]}, "guest_off_its_site_Å": 0.1, "largest_move_of_a_host_atom_Å": 0.07, "the_cell's_moment_μB": 0, "highest_filled_orbital": {"eV": -0.5, "percent_on_the_guest": 1}, "lowest_empty_orbital": {"eV": 1.01, "percent_on_the_guest": 9}}}}, "DD-RSH-CAM": {"moments_and_shares": "Hirshfeld's and Voronoi's, in our DFT code", "nearest_atoms_of_the_replaced_atom_Å": {"Te": [2.81, 2.87, 2.87, 3.17, 3.17, 3.22]}, "by_charge": {"0": {"nearest_atoms_Å": {"Te": [2.88, 2.9, 2.9, 3.07, 3.11, 3.1]}, "guest_off_its_site_Å": 0.1, "largest_move_of_a_host_atom_Å": 0.07, "the_cell's_moment_μB": 0, "highest_filled_orbital": {"eV": -0.49, "percent_on_the_guest": 1}, "lowest_empty_orbital": {"eV": 0.79, "percent_on_the_guest": 9}}}}}, "structure": {"host": {"relaxed_in": "r²SCAN+rVV10", "relaxed_by": "our DFT code", "cell": {"a": 4.171, "c": 10.808}, "sites": [["Ge", "3a", 0, 0, 0], ["Te", "3a", 0, 0, 0.4678]], "starting_structure": "a calculated one from the Materials Project"}, "defect_in_r²SCAN+rVV10": {"supercell_vectors_Å": [[0.0, 0.0, -10.808], [10.428, 6.021, -3.603], [0.0, -12.042, -3.603]], "the_16_nearest_atoms_from_the_guest_by_charge_Å": {"0": [["Te", -2.07, -1.2, 1.6], ["Te", 2.12, -1.2, 1.59], ["Te", 0.02, 2.43, 1.59], ["Te", 2.05, 1.18, -2.0], ["Te", 0.0, -2.4, -2.01], ["Te", -2.08, 1.2, -2.01], ["Ge", -2.1, 3.58, 0.11], ["Ge", 2.04, 3.61, 0.11], ["Ge", 4.16, -0.04, 0.11], ["Ge", 2.06, -3.61, 0.11], ["Ge", -4.22, -0.03, 0.12], ["Ge", -2.14, -3.64, 0.12], ["Ge", -0.03, 2.39, -3.53], ["Ge", 2.05, -1.22, -3.54], ["Ge", -2.11, -1.22, -3.54], ["Ge", 2.06, 1.19, 3.71]]}}}, "notes": {"on all the methods": ["Charges from +2 to −2 were calculated, in a supercell of 50 atoms whose images lie 10.8 Å apart. There, at one mean-value k-point, away from Γ, VASP relaxed 42 defect structures with PBEsol, and then, with r²SCAN+rVV10, the best at each charge that the defect held. A relaxation stops, often at its first step in the second functional, once it is predicted to gain under 4 meV more in the first or 8 meV in the second (16 after its first step), and that gain is counted. One that runs out of steps may have up to 50 meV left. The size correction (after Kumagai and Oba) uses a static permittivity of 39 to 106 by axis. Of the structures in PBEsol, 16 began from random distortions, at charges of 0 and −2, and six of these came to no usable end. Where PBEsol left other forms near the best there, the lowest few were relaxed in r²SCAN+rVV10 too. That stage found no clearly lower state that is counted.", "An electron that might trap itself beside it wasn't sought.", "Only the nearest neighbours are listed, so longer bonds may be left out.", "Every value leaves out spin–orbit coupling, which in r²SCAN+rVV10 narrows the host's gap by 0.10 eV (20%).", "The host was relaxed with its symmetry kept. On a coarser k-mesh that both codes took, VASP's gap with the supercell's PAW files differs from our DFT code's in HSE06 by −0.020 eV (−2.7%), and in DD-RSH-CAM by +0.030 eV (+5.5%).", "DD-RSH-CAM's share of exact exchange comes from the electronic permittivity in r²SCAN, and wasn't made self-consistent. Fitted to the screening in the random-phase approximation on r²SCAN's bands, its inverse range is 1.21 Å⁻¹.", "The search can still miss a lower structure. In 91 settled defects of a random sample, twelve further random starting structures at each charge that they held lowered the least energy at some Fermi level by over 0.1 eV in 11, in r²SCAN's first supercell. The median of those falls was 0.4 eV (17% of the gap), and the largest 1.9 eV. Counting unstable charges too, 27 of 424 states fell by over 0.1 eV. This record's values include no such further random structures.", "To scale any error here, 0.1 eV is 14% of this crystal's gap in HSE06. The tests and other runs of ours that the methods' notes cite mostly used earlier builds of the programs."], "on r²SCAN+rVV10": ["Aligned by the mean electrostatic potential, HSE06's valence-band top lies 0.11 eV below r²SCAN+rVV10's, and its conduction-band bottom 0.09 eV above r²SCAN+rVV10's, whose gap is 0.52 eV with the supercell's settings. Unless it is said below, a deep level stays put while those edges move, so its depth changes by that edge's shift.", "With r²SCAN+rVV10, VASP also relaxed the states that are stable or nearly so in a larger supercell, of 100 atoms whose images lie 14.0 Å apart, and corrected them likewise. That changed their energies by −0.06 eV at 0. In that cell they and the perfect crystal were last relaxed with four k-points in place of one, which by itself changed their energies by up to 0.02 eV. One k-point had distorted the perfect crystal there, by 0.06 Å (root mean square), which the four undid. The first supercell keeps such a distortion, of 0.04 Å in r²SCAN+rVV10, so its structures are less sure. The results include those changes, while the structures are the first cell's. Any other charge takes the change of the nearest one that was repeated. Counting from the valence-band top, the first cell alone gave no level in the gap.", "The defect is neutral at every Fermi level, with no level in the gap. No negative state was found to be stable in the gap (though the crossing (0/−2) lies only 0.25 eV inside the conduction band).", "At a charge of 0, it has 6 Te at 2.88 to 3.13 Å, where Ge had 6 Te at 2.81 to 3.23 Å.", "At a charge of −2, where it isn't stable, the last carriers may be the band's own, which only so small a cell holds near the defect.", "The chemical potentials rest on energies at 0 K in r²SCAN+rVV10, by our DFT code, of the elements, the host and any competing phases, each relaxed within its symmetry and searched for lower magnetic states in small cells. Those phases were picked from lists of known and predicted crystals by earlier calculations and learned potentials' estimates, so one may have been missed. Unmeasured cells that seem to be only the host with a little of the guest weren't counted."], "on HSE06": ["Our DFT code then relaxed the perfect cell and two of the defect's structures in HSE06, on the same lattice but without dispersion forces. The perfect cell's atoms moved by up to 0.01 Å, which gained 0.01 eV, and the defect's structures were given the same moves beforehand. The valence-band top and the gap of 0.72 eV are HSE06's by our DFT code for the crystal's own cell, whose atoms were relaxed likewise, but on a k-mesh and with its symmetry kept. That hardly changed the gap.", "At each structure's end our DFT code searched for a lower electronic state, with the net spin free. The atoms were held in that search, so it can miss a state that is lower only once they have moved. For the states that count it found none more than 0.03 eV lower.", "With r²SCAN+rVV10, VASP also relaxed the states that are stable or nearly so in a larger supercell, of 100 atoms whose images lie 14.0 Å apart, and corrected them likewise. That changed their energies by −0.06 eV at 0. In that cell they and the perfect crystal were last relaxed with four k-points in place of one, which by itself changed their energies by up to 0.02 eV. One k-point had distorted the perfect crystal there, by 0.06 Å (root mean square), which the four undid. The first supercell keeps such a distortion, of 0.04 Å in r²SCAN+rVV10, so its structures are less sure. HSE06 wasn't run in that cell, and its energies at those charges are given the same changes. Any other charge takes the change of the nearest one that was repeated.", "The defect is neutral at every Fermi level, with no level found in the gap. No positive state was found to be stable in the gap. No negative state was found to be stable in the gap (though the crossing (0/−2) lies only 0.22 eV inside the conduction band).", "Counting from the valence-band top, the study from r²SCAN+rVV10's energies, in the same gap, has no level in the gap.", "At a charge of 0, it has 6 Te at 2.87 to 3.12 Å, where Ge had 6 Te at 2.81 to 3.24 Å.", "The defect's own relaxation in HSE06 gained 0.01 eV at 0 and 0.02 eV at −2."], "on DD-RSH-CAM": ["Our DFT code then relaxed the perfect cell and two of the defect's structures in DD-RSH-CAM, on the same lattice but without dispersion forces. The perfect cell's atoms moved by up to 0.01 Å, which gained 0.01 eV, and the defect's structures were given the same moves beforehand. The valence-band top and the gap of 0.54 eV are DD-RSH-CAM's by our DFT code for the crystal's own cell, whose atoms were relaxed likewise, but on a k-mesh and with its symmetry kept. That narrowed the gap by 0.01 eV. DD-RSH-CAM's share of exact exchange falls from 100% at short range to 3% at long range, which is the inverse of the crystal's electronic permittivity, and is half way between at 0.4 Å.", "At each structure's end our DFT code searched for a lower electronic state, with the net spin free. The atoms were held in that search, so it can miss a state that is lower only once they have moved. For the states that count it found none more than 0.03 eV lower.", "With r²SCAN+rVV10, VASP also relaxed the states that are stable or nearly so in a larger supercell, of 100 atoms whose images lie 14.0 Å apart, and corrected them likewise. That changed their energies by −0.06 eV at 0. In that cell they and the perfect crystal were last relaxed with four k-points in place of one, which by itself changed their energies by up to 0.02 eV. One k-point had distorted the perfect crystal there, by 0.06 Å (root mean square), which the four undid. The first supercell keeps such a distortion, of 0.04 Å in r²SCAN+rVV10, so its structures are less sure. DD-RSH-CAM wasn't run in that cell, and its energies at those charges are given the same changes. Any other charge takes the change of the nearest one that was repeated.", "The defect is neutral at every Fermi level, with no level found in the gap. No positive state was found to be stable in the gap. No negative state was found to be stable in the gap (though the crossing (0/−2) lies only 0.20 eV inside the conduction band).", "Counting from the valence-band top, the study from r²SCAN+rVV10's energies, in HSE06's gap of 0.7 eV, has no level in the gap.", "At a charge of 0, it has 6 Te at 2.88 to 3.11 Å, where Ge had 6 Te at 2.82 to 3.22 Å.", "The defect's own relaxation in DD-RSH-CAM gained 0.00 eV at 0 and 0.00 eV at −2."]}, "run_times": ["HSE06 single point, with a search for lower states, in our DFT code (50 atoms): 18 s on one H200.", "HSE06 relaxation, with a search for lower states, in our DFT code, 3 runs (50 atoms): 9 to 17 s each on one H200.", "HSE06 band edges of the host in our DFT code (2 atoms): 6 s on 16 vCPUs (AMD EPYC).", "HSE06 relaxation of the host's own cell in our DFT code (2 atoms): 12 s on 8 vCPUs (AMD EPYC).", "HSE06 band edges of the host in our DFT code (2 atoms): 37 s on 8 vCPUs (Intel Xeon).", "DD-RSH-CAM single point, with a search for lower states, in our DFT code (50 atoms): 15 s on one H200.", "DD-RSH-CAM relaxation, with a search for lower states, in our DFT code, 3 runs (50 atoms): 11 to 21 s each on one H200.", "DD-RSH-CAM band edges of the host in our DFT code (2 atoms): 9 s on 16 vCPUs (AMD EPYC).", "DD-RSH-CAM relaxation of the host's own cell in our DFT code (2 atoms): 9 s on 8 vCPUs (AMD EPYC).", "DD-RSH-CAM band edges of the host in our DFT code (2 atoms): 42 s on 8 vCPUs (Intel Xeon).", "HSE06 single point of a reference in our DFT code, 2 runs (2 atoms): 16 to 17 s each on 8 vCPUs (AMD EPYC).", "r²SCAN+rVV10 single point, with a search for lower states, in our DFT code, 2 runs (50 atoms): 38 to 117 s each on 8 vCPUs (AMD EPYC, Intel Xeon).", "r²SCAN+rVV10 single point of a reference in our DFT code, 2 runs (2 atoms): 5 s each on 8 vCPUs (Intel Xeon)."]}